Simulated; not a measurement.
{"formula": "Rh3Pb2S2", "space_group": "R-3m", "property": "Bader charges", "method": {"name": "r²SCAN, with Bader's analysis of the density", "program": "our DFT code", "known_error": "In our tests on over 100 crystals, our DFT code's and VASP's mean charges of an element differed by 0.01 e in the median, and by about 0.3 e at most, in perchlorates, where our DFT code's match a calculation with all the electrons."}, "notes": ["A Bader charge is not an oxidation state: in a salt it's usually smaller, and in an alloy it also counts how the atoms share the space.", "Our own script averages the atoms' charges, and gives any maximum of the density on a bond between two like atoms of a non-metal or metalloid to those atoms.", "Electrons between the atoms, as in an electride, count as an atom's unless the density has a maximum there.", "The values leave out spin–orbit coupling."], "structure": {"cell": {"a": 5.746, "c": 13.972}, "sites": [["Rh", "9d", 0.5, 0, 0.5], ["Pb", "3a", 0, 0, 0], ["Pb", "3b", 0, 0, 0.5], ["S", "6c", 0, 0, 0.2824]], "relaxed_in": "r²SCAN", "starting_structure": "a calculated one from the Materials Project"}, "values": {"mean_charges_e": {"Rh": -0.06, "Pb": 0.71, "S": -0.62}, "mean_basin_volumes_Å3": {"Rh": 16.6, "Pb": 21.5, "S": 20.2}}, "ground_state": {"method": "r²SCAN", "program": "our DFT code", "energy_above_hull_meV_per_atom": 0, "magnetic_order": "none"}, "run_times": {"this_property": ["Our DFT code, r²SCAN single point with Bader charges (7 atoms, 9×9×9 k-mesh): 17 s on 4 vCPUs (AMD EPYC)."]}}